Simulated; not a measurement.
{"material": "amorphous SiO₂/largely crystalline HfO₂ with an oxide layer of Ac", "family": "dipole layers between amorphous silica and largely crystalline hafnia", "design": {"dopant": "Ac", "codopant": null, "share": 50}, "added_cations_1e14_per_cm2": {"Ac": 7.26}, "method": "Learned potentials made this structure. NEP89 quenched the two films, and PET-MAD relaxed them, and then, with every mass set to 25 u, melted the middle of the stack at 5000 K, held it at 3200 K for 4.5 ps, cooled it to 1400 K in 9 ps and then to 100 K, and relaxed it. r²SCAN at 500 eV (PAW, Γ point, dipole correction) then relaxed it for up to 12 steps, towards 0.12 eV/Å. Atoms tagged 0 stayed where the potentials put them, and those tagged 2 moved as one body. The undoped stacks' and crystalline oxides' values were calculated beforehand in the DFT code, with the same PAW files. A threshold shift is the vacuum step of a blank, which is the same stack with a layer of HfO₂, less this stack's.", "check_against_measurements": "This method missed its check: for six elements, differences between mean shifts were 0.32 V off, where 0.25 was allowed and predicting no change gives 0.44. That supports a large change's direction, and not its size. The other quantities are unchecked. No measured shift was compared for Ac.", "limits": "There is no silicon channel, gate metal or fixed charge, and the layer was put at the interface by hand. The potentials have no explicit long-range electrostatics. PET-MAD's energies favour large dipoles more than r²SCAN's do, so it probably exaggerates differences between layers. The slab's free faces can set its gap. The melt's height is fixed by an assumed volume for each oxide, which the added thickness mostly repeats.", "note": "This is one small glass. Its step scatters from glass to glass by 0.6 to 1.2 V, depending on the layer, so only the mean of many is a prediction. A state's shares are as the DFT code divides it among the atoms, and another division would give other shares.", "zero_of_the_shifts": "The blank only adds HfO₂ to HfO₂, which should shift nothing, yet its vacuum step lies 0.26 ± 0.05 V from that of the stack with no layer, for an unknown cause. So the zero of these shifts is unsure by about that much, and those from the blank were mostly more negative than the measured ones.", "threshold_shift_of_all_cells_V": {"mean": -0.705, "standard_error": 0.076, "cells": 128, "mean_from_the_stack_with_no_layer": -0.44}, "r2SCAN": {"vacuum_step_hafnia_less_silica_eV": -0.417, "slab_gap_eV": 3.8, "highest_filled_state_shares": {"O": 0.94, "Si": 0.0, "Hf": 0.05, "Ac": 0.02}, "lowest_empty_state_shares": {"O": 0.62, "Si": 0.07, "Hf": 0.05, "Ac": 0.25}, "threshold_shift_V": -0.581, "largest_force_left_eV_per_angstrom": 0.384, "dopants": {"Ac": {"effective_coordination_number": 5.53, "oxygen_bond_angstrom": 2.536, "share_of_its_oxygens_on_Si": 0.36, "share_of_its_oxygens_on_Hf": 0.67}}, "Si_O_Si_bridges": 44, "oxygens_on_one_Si": 8, "O_O_bonds": 0}, "structure_from_the_learned_potentials": {"cell_angstrom": [10.5, 10.5, 30.0], "elements": "O O Si Si Si Si O Si O O O Si O O O O O O O O Si Si Si Si O O O O O O O Si O O O O O O Si O Si O O O Si Si Si Si O O Si Si Si O O O Si O O O O O O Si Si Si O O O O O O Hf O O O Hf O Hf O O Hf Hf O Hf O O O O Hf O Hf Hf O O O O O O O O O O O O O O O O Hf O O Hf Hf O Hf O O O O Hf Hf Hf O Hf Hf Hf Hf O O O O O O Hf O O O O Hf Hf O O Hf O O Ac O O Ac Ac O Ac Ac O O Ac O O O O Ac Ac O", "tags": "01000011111001110101001001000010001001101101101111101111101100010011000011211122222122212221112211222121211111121222211212121221121122211211212111111111111111111111", "positions_angstrom": [[1.488, 1.186, 6.961], [3.523, 1.532, 9.795], [5.208, 3.607, 6.305], [2.001, 6.512, 8.526], [0.108, 1.765, 7.655], [2.524, 10.424, 6.735], [0.508, 0.477, 18.99], [0.09, 2.459, 12.038], [1.561, 2.758, 11.342], [5.72, 9.903, 12.623], [9.241, 2.897, 11.261], [10.142, 4.735, 7.955], [2.964, 9.984, 8.254], [9.702, 7.921, 9.699], [4.572, 9.699, 10.354], [0.131, 0.832, 12.005], [0.076, 7.246, 5.161], [1.077, 7.254, 14.517], [6.92, 10.474, 6.173], [7.255, 8.466, 10.755], [5.449, 0.636, 6.507], [6.545, 5.991, 6.446], [4.644, 4.703, 11.749], [3.738, 6.014, 6.17], [5.057, 3.62, 7.921], [6.904, 4.094, 10.038], [7.717, 6.801, 5.691], [5.443, 2.107, 5.828], [2.614, 6.814, 5.337], [1.752, 9.341, 5.803], [1.838, 7.157, 10.021], [5.653, 4.68, 8.984], [9.348, 0.839, 7.146], [1.266, 7.563, 7.53], [7.947, 8.803, 13.39], [9.539, 5.99, 7.135], [3.376, 6.123, 7.755], [0.339, 7.928, 12.06], [0.3, 3.363, 15.191], [9.103, 8.836, 6.276], [4.224, 9.9, 11.927], [0.209, 1.511, 9.278], [10.342, 3.314, 7.175], [0.172, 3.078, 13.511], [8.455, 4.284, 10.633], [9.23, 7.217, 6.09], [3.063, 2.059, 11.257], [6.802, 8.638, 12.292], [4.627, 5.143, 10.152], [9.238, 4.5, 9.242], [10.48, 0.375, 10.408], [4.172, 0.146, 9.132], [4.249, 7.233, 12.995], [8.871, 5.318, 11.813], [1.779, 4.022, 15.349], [1.061, 9.696, 10.215], [0.619, 8.154, 10.499], [7.96, 9.428, 8.37], [3.316, 0.723, 12.208], [8.982, 10.324, 10.484], [6.523, 4.466, 5.879], [3.907, 4.44, 5.742], [3.986, 0.092, 5.988], [8.446, 8.96, 9.799], [1.427, 7.761, 5.913], [8.323, 10.082, 6.944], [3.572, 5.872, 12.362], [3.6, 9.463, 15.916], [5.176, 6.732, 5.98], [1.083, 5.178, 8.566], [6.45, 5.825, 8.097], [5.37, 0.556, 8.127], [5.843, 9.691, 19.048], [1.01, 9.004, 16.458], [7.518, 4.308, 23.016], [7.041, 6.705, 16.004], [7.582, 6.61, 20.578], [9.261, 5.651, 21.127], [7.519, 8.089, 24.395], [0.524, 6.842, 22.814], [4.019, 4.314, 23.026], [5.77, 5.425, 23.3], [4.017, 8.092, 24.401], [7.183, 2.448, 18.82], [5.769, 0.181, 23.308], [0.519, 4.313, 23.026], [9.269, 1.543, 24.788], [7.298, 2.594, 15.957], [2.268, 1.548, 24.795], [4.019, 2.844, 24.419], [5.769, 1.545, 24.786], [0.826, 4.924, 19.881], [4.216, 4.224, 20.334], [2.602, 2.783, 20.546], [2.269, 9.24, 24.832], [2.269, 3.993, 24.839], [4.358, 5.984, 19.184], [5.43, 2.707, 20.86], [9.265, 3.988, 24.837], [0.522, 9.567, 23.016], [4.011, 1.595, 22.832], [0.396, 6.59, 18.936], [2.267, 6.798, 24.779], [0.167, 1.912, 15.914], [7.517, 1.59, 22.83], [10.232, 3.253, 19.995], [2.155, 0.276, 21.238], [2.49, 5.476, 21.067], [5.691, 5.512, 21.229], [5.611, 6.201, 17.532], [9.682, 4.539, 15.329], [4.007, 6.843, 22.815], [7.309, 1.537, 20.626], [0.521, 8.09, 24.4], [5.771, 9.236, 24.827], [2.269, 0.186, 23.313], [7.519, 9.563, 23.009], [1.768, 4.206, 18.295], [7.237, 5.905, 18.678], [4.017, 9.567, 23.016], [3.14, 4.191, 16.894], [0.519, 2.843, 24.42], [4.106, 7.219, 20.734], [9.27, 6.793, 24.768], [3.907, 1.249, 20.755], [9.269, 5.424, 23.3], [2.268, 5.43, 23.304], [2.566, 7.774, 15.838], [6.171, 0.388, 17.169], [5.772, 3.99, 24.838], [8.659, 9.421, 16.113], [2.745, 8.36, 20.057], [5.767, 6.796, 24.766], [0.521, 1.595, 22.833], [7.519, 2.841, 24.416], [5.868, 8.101, 20.394], [9.288, 0.721, 21.197], [9.268, 9.234, 24.825], [5.625, 8.244, 17.656], [0.561, 1.621, 20.652], [9.27, 0.18, 23.309], [5.764, 0.238, 21.119], [7.517, 6.837, 22.812], [5.768, 2.443, 17.238], [5.89, 4.648, 12.709], [3.35, 6.246, 16.835], [0.692, 5.7, 12.834], [5.819, 7.366, 12.573], [4.431, 3.481, 18.518], [0.477, 8.583, 20.445], [8.808, 1.052, 17.437], [8.671, 7.988, 19.632], [9.092, 7.203, 17.423], [7.214, 4.632, 14.641], [7.617, 10.475, 19.364], [5.38, 4.506, 16.395], [2.366, 0.531, 17.214], [4.149, 0.34, 18.979], [3.953, 3.246, 11.825], [3.452, 8.568, 12.44], [4.182, 7.26, 14.572], [6.126, 9.154, 15.474], [10.214, 9.336, 14.244], [3.844, 2.26, 16.392]]}, "structure_after_r2SCAN": {"cell_angstrom": [10.5, 10.5, 30.0], "elements": "O O Si Si Si Si O Si O O O Si O O O O O O O O Si Si Si Si O O O O O O O Si O O O O O O Si O Si O O O Si Si Si Si O O Si Si Si O O O Si O O O O O O Si Si Si O O O O O O Hf O O O Hf O Hf O O Hf Hf O Hf O O O O Hf O Hf Hf O O O O O O O O O O O O O O O O Hf O O Hf Hf O Hf O O O O Hf Hf Hf O Hf Hf Hf Hf O O O O O O Hf O O O O Hf Hf O O Hf O O Ac O O Ac Ac O Ac Ac O O Ac O O O O Ac Ac O", "tags": "01000011111001110101001001000010001001101101101111101111101100010011000011211122222122212221112211222121211111121222211212121221121122211211212111111111111111111111", "positions_angstrom": [[1.488, 1.186, 6.961], [3.503, 1.531, 9.76], [5.208, 3.607, 6.305], [2.001, 6.512, 8.526], [0.108, 1.765, 7.655], [2.524, 10.424, 6.735], [0.234, 0.947, 18.974], [0.049, 2.454, 11.969], [1.522, 2.758, 11.291], [5.671, 9.876, 12.617], [9.203, 2.869, 11.175], [10.142, 4.735, 7.955], [2.964, 9.984, 8.254], [9.663, 7.886, 9.689], [4.604, 9.718, 10.335], [0.114, 0.824, 11.956], [0.076, 7.246, 5.161], [0.959, 7.403, 14.579], [6.92, 10.474, 6.173], [7.201, 8.436, 10.747], [5.449, 0.636, 6.507], [6.545, 5.991, 6.446], [4.588, 4.72, 11.719], [3.738, 6.014, 6.17], [5.057, 3.62, 7.921], [6.883, 4.053, 9.978], [7.717, 6.801, 5.691], [5.443, 2.107, 5.828], [2.614, 6.814, 5.337], [1.752, 9.341, 5.803], [1.828, 7.162, 10.005], [5.653, 4.68, 8.984], [9.348, 0.839, 7.146], [1.266, 7.563, 7.53], [7.893, 8.724, 13.371], [9.539, 5.99, 7.135], [3.376, 6.123, 7.755], [0.307, 7.965, 12.045], [0.258, 3.484, 15.068], [9.103, 8.836, 6.276], [4.19, 9.901, 11.895], [0.186, 1.495, 9.262], [10.342, 3.314, 7.175], [0.074, 3.019, 13.451], [8.417, 4.27, 10.608], [9.23, 7.217, 6.09], [3.023, 2.065, 11.218], [6.736, 8.589, 12.294], [4.604, 5.167, 10.117], [9.212, 4.523, 9.22], [10.447, 0.344, 10.381], [4.172, 0.146, 9.132], [4.14, 7.265, 12.97], [8.798, 5.287, 11.799], [1.753, 4.17, 15.032], [1.017, 9.67, 10.136], [0.585, 8.137, 10.492], [7.96, 9.428, 8.37], [3.291, 0.73, 12.169], [8.948, 10.3, 10.481], [6.523, 4.466, 5.879], [3.907, 4.44, 5.742], [3.986, 0.092, 5.988], [8.412, 8.929, 9.811], [1.427, 7.761, 5.913], [8.323, 10.082, 6.944], [3.52, 5.863, 12.369], [3.467, 9.667, 15.949], [5.176, 6.732, 5.98], [1.083, 5.178, 8.566], [6.45, 5.825, 8.097], [5.37, 0.556, 8.127], [5.631, 10.053, 18.999], [0.861, 9.191, 16.5], [7.294, 4.873, 23.093], [6.854, 6.881, 16.048], [7.282, 7.135, 20.578], [8.967, 6.391, 21.29], [7.295, 8.654, 24.472], [0.3, 7.407, 22.89], [3.795, 4.878, 23.102], [5.546, 5.989, 23.376], [3.793, 8.657, 24.477], [7.107, 2.779, 18.788], [5.545, 0.745, 23.384], [0.295, 4.878, 23.102], [9.045, 2.108, 24.864], [7.261, 2.868, 15.956], [2.044, 2.113, 24.872], [3.795, 3.409, 24.496], [5.545, 2.11, 24.862], [1.131, 5.042, 19.612], [4.275, 4.783, 20.264], [2.688, 3.449, 20.328], [2.045, 9.805, 24.908], [2.045, 4.557, 24.915], [4.137, 6.562, 19.218], [5.366, 3.211, 20.804], [9.041, 4.553, 24.914], [0.298, 10.132, 23.092], [3.787, 2.16, 22.909], [0.296, 6.68, 18.919], [2.043, 7.362, 24.855], [0.137, 2.131, 15.93], [7.293, 2.155, 22.907], [10.275, 3.756, 20.163], [1.992, 0.949, 21.299], [2.376, 6.002, 21.08], [5.52, 6.052, 21.307], [5.399, 6.365, 17.541], [9.718, 4.739, 15.085], [3.783, 7.408, 22.891], [7.11, 1.946, 20.646], [0.297, 8.655, 24.476], [5.547, 9.801, 24.904], [2.045, 0.751, 23.389], [7.295, 10.128, 23.085], [1.725, 4.263, 17.91], [7.007, 6.223, 18.786], [3.793, 10.132, 23.092], [3.124, 4.403, 16.541], [0.295, 3.408, 24.496], [3.825, 7.732, 20.785], [9.046, 7.358, 24.844], [3.773, 1.796, 20.797], [9.045, 5.989, 23.376], [2.045, 5.995, 23.38], [2.43, 7.993, 15.88], [6.034, 0.69, 17.172], [5.548, 4.555, 24.914], [8.483, 9.595, 16.076], [2.47, 8.88, 20.127], [5.543, 7.361, 24.842], [0.297, 2.16, 22.909], [7.295, 3.406, 24.492], [5.624, 8.61, 20.488], [9.023, 1.217, 21.259], [9.044, 9.798, 24.902], [5.526, 8.5, 17.716], [0.283, 1.941, 20.681], [9.046, 0.745, 23.385], [5.535, 0.761, 21.241], [7.293, 7.401, 22.888], [5.74, 2.799, 17.211], [5.883, 4.631, 12.592], [3.274, 6.456, 16.821], [0.616, 5.753, 12.956], [5.728, 7.337, 12.585], [4.686, 4.326, 18.345], [0.165, 8.429, 20.637], [8.655, 1.208, 17.426], [8.47, 8.394, 19.502], [8.916, 7.375, 17.422], [7.157, 4.876, 14.536], [7.361, 10.839, 19.455], [5.234, 4.713, 16.085], [2.167, 0.751, 17.313], [4.003, 0.788, 19.064], [3.91, 3.257, 11.762], [3.385, 8.559, 12.29], [3.975, 7.436, 14.523], [5.974, 9.317, 15.501], [10.099, 9.445, 14.261], [3.763, 2.504, 16.558]]}, "run_times": ["melt and quench of 2 cells with the learned potential PET-MAD, 64 runs (164 atoms): 2,915 to 5,634 s each on 4 vCPUs (AMD EPYC, Intel Xeon).", "r²SCAN relaxation, 128 runs (164 atoms): 361 to 2,056 s each on 16 vCPUs (AMD EPYC, Intel Xeon).", "HSE06 single point, 4 runs (164 atoms): 862 to 1,192 s each on 16 vCPUs (AMD EPYC)."]}